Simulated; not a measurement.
{"formula": "B4C", "space_group": "R-3m", "property": "the elastic constants, and the bulk, shear and Young's moduli", "method": {"name": "small strains, starting from the crystal as relaxed in SCAN", "program": "VASP 6.6.1", "run_in": "SCAN", "as_run": ["VASP strained the relaxed crystal, in SCAN."], "in_general": "The cell is strained slightly along each independent direction, its atoms are relaxed, and the elastic constants are read from the stresses, in the ground state's own method and magnetic order. The moduli are Hill's means for a dense polycrystal at 0 K. They say how a perfect crystal gives at first, and nothing of when it yields or breaks. Our DFT code, VASP or ABINIT gives the forces and stresses, and our own scripts fit the constants to them. Outside our DFT code they also relax the atoms, and they correct VASP's stress for its cutoff.", "caveats": ["This is the ideal B₁₂(CCC) structure that was first published. Real boron carbide has mostly B₁₁C icosahedra and C–B–C chains, and a model of that is calculated apart."]}, "notes": ["VASP strained the relaxed crystal, in SCAN."], "values": {"bulk_modulus_in_GPa": 238, "shear_modulus_in_GPa": 192, "Young's_modulus_in_GPa": 454}, "structure": {"cell": {"a": 5.62, "c": 12.048}, "sites": [["B", "18h", 0.108, 0.892, 0.386], ["B", "18h", 0.166, 0.834, 0.1404], ["C", "3a", 0, 0, 0], ["C", "6c", 0, 0, 0.1099]], "relaxed_in": "SCAN", "starting_structure": "a calculated one from the Materials Project"}, "notes_on_the_results": {"notes": ["Elastic constants in GPa (atoms relaxed under strains of about 1%, x along a and y in the plane of a and b): C₁₁ = 531, C₁₂ = 114, C₁₃ = 73.9, C₃₃ = 556, C₄₄ = 158, C₁₄ = 18.8.", "A polycrystal, by Hill's mean: bulk modulus 238 GPa, shear modulus 192 GPa, Young's modulus 454 GPa, Poisson's ratio 0.18."]}, "run_times": {"this_calculation": ["The learned potential PET-OMat, finite-difference Hessian to precondition DFT's relaxation, 5 runs (15 atoms): 9 to 12 s each on 4 vCPUs (AMD EPYC), summing to 55 s.", "VASP, SCAN relaxation in a fixed cell for the elastic constants, 4 runs (15 atoms, 175 k-points): from 1.7 min (3 steps) to 3.6 min (4 steps) on 16 vCPUs, summing to 10 min.", "VASP, SCAN relaxation in a fixed cell for the elastic constants (15 atoms, 175 k-points, 2 steps): 91 s on 4 vCPUs (Intel Xeon).", "Together these used 2.9 vCPU-hours."]}}